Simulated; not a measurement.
{"formula": "CeRhIn5", "space_group": "P4/mmm", "property": "plasma frequency and Fermi velocity", "method": {"name": "r²SCAN", "program": "The DFT code and BoltzTraP2 26.3.1", "known_error": "In our tests on 28 metals, its plasma frequencies missed the measured ones by 13% in the median and were mostly too high, most of all in the magnets Fe and FeSn, at 1.7 and 2.6 times the measured."}, "notes": ["BoltzTraP2 interpolated the bands from 2767 irreducible k-points. The sums over the Fermi surface are at 300 K, without spin–orbit coupling. The plasma frequency is Drude's, unscreened. All electrons are taken to have one mean free path λ, which isn't calculated. Correlations that make electrons heavier are left out.", "These are the figures of the magnetic order that is given, and can change much with that order.", "Where Ce's 4f states lie at the Fermi level, their correlation can make the real velocity and plasma frequency far lower.", "The remaining notes are on the crystal's structure and ground state.", "r²SCAN leaves the 4f electron of trivalent Ce at the Fermi level, which can make an insulator a metal. A partly filled 4f shell has several states in r²SCAN, and a calculation can end in one that is up to 0.1 eV per atom above the lowest.", "r²SCAN can give a metal moments that are too large, or that the real one lacks, and can choose the wrong order."], "structure": {"cell": {"a": 4.686, "c": 7.53}, "sites": [["Ce", "1a", 0, 0, 0], ["Rh", "1b", 0, 0, 0.5], ["In", "1c", 0.5, 0.5, 0], ["In", "4i", 0, 0.5, 0.3051]], "relaxed_in": "r²SCAN", "starting_structure": "a calculated one from the Materials Project"}, "values": {"plasma_frequency_eV": 3.65, "rms_fermi_velocity_1e5_m_per_s": 4.97, "resistivity_times_mean_free_path_1e-16_ohm_m2": 20.7, "lowest_plasma_frequency_eV": 2.57, "highest_plasma_frequency_eV": 4.08, "resistivity_times_mean_free_path_along_best_axis_1e-16_ohm_m2": 17.1, "resistivity_times_mean_free_path_along_worst_axis_1e-16_ohm_m2": 35.2}, "ground_state": {"method": "r²SCAN", "program": "dft", "energy_above_hull_meV_per_atom": 0, "magnetic_order": "antiferromagnetic"}, "notes_on_the_results": {"notes": ["The plasma frequency is 4.08 eV in the ab plane and 2.57 along c, with a root mean square of 3.65. On their own k-mesh, these sums have 0.49 states per eV and atom at the Fermi level.", "The resistivity times λ is 17.1 × 10⁻¹⁶ Ω m² in the ab plane and 35.2 along c, with a harmonic mean of 20.7."]}, "run_times": {"this_property": ["r²SCAN single point with band energies, 25 runs (14 atoms, 256 k-points, spin-polarised): from 68 s (bands at 30 k-points) to 8.9 min (bands at 533 k-points) on 16 vCPUs (AMD EPYC), summing to 1.7 h.", "BoltzTraP2, band interpolation and Boltzmann transport, 6 runs (14 atoms, 16 bands): from 3 s (30 irreducible k-points) to 78 s (2,767 irreducible k-points) on 4 vCPUs (AMD EPYC), summing to 1.8 min.", "Together these used 28 vCPU-hours."]}}